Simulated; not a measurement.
{"material": "amorphous Nb₆₉Ti₃₁ oxide", "nominal_atomic_percent": {"Nb": 20.63, "O": 70.1, "Ti": 9.27}, "how_its_cells_were_made": "The learned potential PET-MAD-S 1.6 cooled 6 melts of about 97 atoms (starting temperature 3300 to 3800 K) at 73 to 84 K/ps, with its pressure corrected to DFT's, to 45% of their starting temperature, and then to 300 K in a few ps. VASP, in r²SCAN+rVV10 without spin, then relaxed each glass's atoms and volume at 0 K. Springs kept the hot anions from pairing. So fast a quench leaves more disorder than a real glass has, and the composition may really crystallise or unmix.", "cell": "Number 4 of 6. One cell's values scatter about the glass's.", "atoms_in_the_cell": {"Nb": 20, "O": 68, "Ti": 9}, "structure": {"method": "A learned potential's quench, last relaxed in r²SCAN+rVV10 by our DFT code.", "cubic_cell_side_angstrom": 10.775, "positions_angstrom": {"Nb": [[3.88, 10.5, 2.84], [10.7, 6.71, 9.74], [3.36, 0.84, 8.5], [9.38, 0.02, 0.8], [1.79, 5.35, 5.6], [2.98, 5.59, 9.63], [6.15, 10.0, 10.68], [10.41, 3.2, 5.64], [9.37, 6.13, 4.1], [4.53, 4.78, 4.1], [3.57, 2.77, 0.73], [6.53, 1.96, 9.21], [6.15, 4.68, 0.74], [6.15, 6.98, 8.47], [7.77, 10.28, 6.76], [7.8, 7.5, 1.27], [1.29, 5.2, 2.01], [4.86, 8.35, 5.3], [0.33, 8.95, 5.61], [1.16, 8.41, 1.99]], "O": [[5.06, 4.06, 2.45], [2.26, 6.84, 1.65], [5.35, 9.83, 1.48], [4.27, 8.79, 3.55], [9.17, 9.03, 5.9], [3.6, 1.02, 6.64], [9.64, 2.43, 4.14], [7.96, 6.73, 5.24], [5.61, 3.41, 5.18], [3.28, 4.39, 8.33], [2.48, 9.65, 1.66], [7.8, 5.96, 7.89], [7.43, 0.67, 10.58], [5.61, 2.83, 10.73], [8.4, 4.73, 3.43], [4.15, 6.99, 9.27], [0.85, 4.55, 6.88], [6.31, 5.5, 9.89], [3.2, 9.74, 8.68], [3.38, 9.23, 6.02], [6.71, 0.37, 8.07], [6.35, 9.35, 5.48], [1.69, 6.9, 8.82], [1.24, 5.29, 10.73], [4.95, 0.38, 9.8], [9.82, 2.54, 7.34], [0.11, 2.48, 9.84], [2.59, 0.43, 3.98], [9.29, 0.07, 7.7], [4.06, 1.32, 1.71], [7.94, 9.4, 0.97], [3.47, 4.28, 5.75], [9.93, 7.49, 8.32], [10.37, 4.16, 1.56], [0.04, 6.55, 2.67], [8.59, 7.53, 2.91], [3.98, 4.74, 0.28], [2.63, 6.83, 6.24], [9.09, 4.58, 6.16], [4.78, 2.32, 8.29], [8.3, 2.8, 9.46], [4.95, 7.91, 7.28], [1.43, 2.58, 5.37], [0.4, 0.04, 5.5], [2.67, 5.22, 3.63], [6.83, 3.31, 7.67], [5.42, 5.46, 7.37], [0.37, 8.04, 0.21], [1.14, 8.56, 3.93], [6.42, 8.17, 10.09], [10.44, 9.87, 1.97], [1.44, 0.94, 7.89], [6.32, 6.39, 1.64], [7.87, 4.0, 0.96], [9.44, 1.84, 1.27], [1.2, 8.83, 7.19], [2.18, 3.43, 1.77], [2.79, 1.99, 10.03], [5.15, 6.41, 4.59], [10.49, 6.92, 5.64], [5.22, 0.59, 3.99], [9.75, 4.88, 9.29], [8.97, 6.67, 0.2], [7.43, 8.36, 7.63], [7.6, 0.97, 5.56], [7.25, 2.18, 2.94], [0.23, 4.75, 4.34], [10.3, 10.71, 10.04]], "Ti": [[4.86, 3.86, 7.11], [8.51, 4.14, 7.89], [6.4, 1.8, 4.47], [8.75, 7.25, 6.78], [8.79, 3.08, 2.62], [9.73, 3.55, 10.65], [2.02, 0.91, 5.64], [10.55, 1.17, 8.55], [2.95, 8.19, 7.7]]}}, "density": {"method": "The volume that VASP's r²SCAN+rVV10 gave after the learned potential's quench.", "known_error": "It was 4% from the measured density (root mean square) in 45 oxide glasses and dense films.", "g_per_cm3": 4.48}, "thermal_conductivity": {"method": "Calculated by the harmonic theory of Allen and Feldman, in r²SCAN+rVV10 without spin, by our plane-wave PAW DFT code. That relaxed the cell's atoms again at its volume, to 0.003 eV/Å, and found its force constants by perturbation theory, at 500 eV and Γ. They were interpolated to 4×4×4 wavevectors, with the long-ranged forces of the Born charges. A mode's diffusivity sums its couplings to the others by the heat flux, and we gave that sum's delta function a Gaussian's standard deviation of 1.2 meV, which is four spacings of the lower half of the modes. The modes have Bose–Einstein statistics, and the structure is frozen at every temperature. Anharmonicity, the long free paths of sound waves, any electrons' heat and a film's interfaces are left out.", "known_error": "It usually reads low, and it failed its check on films. For about 55 bulk oxide glasses at room temperature, it gave a median 0.8 of the measured value, and 0.65 to 1.1 for eight in ten. About a quarter of those were measured as diffusivities, which we multiplied by our own heat capacities. For 19 oxide and nitride films the median was 0.8 too, but that range was 0.5 to 1.6, and it predicted the changes between one laboratory's films no better than assuming none. In–Zn and In–Ga–Zn oxides read 0.45 to 0.75, and no oxide of Hf or Zr could be checked. Other temperatures are nearly unchecked, and the cold values can be much lower still, as Si₃N₄'s was at 100 K.", "cautions": ["Some of these results are doubtful; see the notes after them."], "at_300_k_w_per_m_k": 0.932, "along_x_y_and_z_at_300_k_w_per_m_k": [0.908, 0.942, 0.946], "by_temperature_w_per_m_k": {"100 K": 0.458, "150 K": 0.645, "200 K": 0.775, "250 K": 0.867, "300 K": 0.932, "400 K": 1.02, "500 K": 1.06, "600 K": 1.09}, "notes_on_the_results": {"cautions": ["In this cell, some interpolated modes away from Γ are imaginary, and are left out."]}}, "dielectric_response": {"method": "Perturbation theory in r²SCAN+rVV10 by our DFT code, on a shifted 2×2×2 mesh, with the ions' part from the harmonic modes at Γ. One soft mode can dominate that part in a cell.", "known_error": "These weren't themselves checked against measurements. In 356 oxide cells both constants were a median 2% above those of a method in VASP, whose static constant erred by about 25% against measured oxides. That one was 1.6 to 1.8 times too high for five of nine films with much La or Zr, and only 0.4 to 0.6 of the four highest measured constants, those of Nb₂O₅, SrTa₂O₆, LaLuO₃ and a bismuth borate.", "electronic_dielectric_constant": 5.17, "static_dielectric_constant": 30.8, "mean_born_charges_e": {"Nb": 6.5, "O": -2.64, "Ti": 5.48}}, "run_times": ["r²SCAN+rVV10 relaxation, perturbation theory with a field and Allen–Feldman sums in our DFT code (97 atoms): 627 s on 16 vCPUs (AMD EPYC)."]}